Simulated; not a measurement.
{"material": "amorphous Zr₅₀Mo₃₉Ni₁₁", "family": "amorphous metals", "design": {"base": "Zr", "second": "Mo", "second_percent": 39, "third": "Ni", "third_percent": 11, "fourth": null, "fourth_percent": 0}, "nominal_atomic_percent": {"Mo": 39.0, "Ni": 11.0, "Zr": 50.0}, "method": "One cell of this glass, which learned potentials quenched from the melt and DFT then relaxed. One cell's values scatter about the glass's. So fast a quench leaves more disorder than a real glass has, and the composition may really crystallise or unmix. VASP then calculated the cells in r²SCAN at one k-point, without spin. A cell counts as relaxed if no force is over 0.15 eV/Å. For the moduli, our DFT code relaxed the atoms of this cell further, to a tolerance of 0.01 eV/Å, in r²SCAN at one k-point, at VASP's volume and with spin treated as in VASP. No atom moved by more than 0.13 Å. Our DFT code then relaxed the atoms again under each of six strains, at ±1%. A cell gives no moduli if an atom then moves by over 0.15 Å. One k-point is coarse for a metal, so a finer mesh could move the moduli either way. The moduli are Voigt's averages, an upper bound. Neighbours are counted within the mean of their solid-angle shells, and their means are over the atoms. The mean bond length averages each kind of bond's median. The formation energy is from the elements' crystals and molecules, whose runs had their own cutoff and k-meshes, with no correction.", "check_against_measurements": {"summary": "Against measurements on amorphous metals, this method's mean error, and its root-mean-square error in a change, were: density 3% high and 9% (31 cases); Young's modulus 9% low and 17% (58 cases, and 2 with no value). Over amorphous materials of all sorts, they were 1% high and 2% for 50 bond lengths, and 1% high and 13% for 53 coordination numbers. No formation energy or thermal conductivity was compared. Magnetisations were compared almost only for alloys rich in Fe, Co and Ni. The spins start parallel, so a dilute alloy can keep a moment here and really be no ferromagnet, as Co₄₅Y₅₅ did, with 0.12 T. Moduli for which DFT relaxed the atoms under strain, as here, weren't compared with measurements. In those that were, a learned potential proposed how the atoms shift, which relaxes them less fully, and so gives stiffer values. So this record's method is probably further below measured moduli, on average, than that comparison shows.", "properties": {"density": {"bar": "missed, with an error in a change of 9%, against a bar of 5.5% and 80% for predicting no change", "least_change_taken_as_resolved": "10%"}, "Young's modulus": {"bar": "unchecked", "least_change_taken_as_resolved": "22%"}}}, "atoms_in_the_cell": {"Mo": 39, "Ni": 11, "Zr": 50}, "density_g_per_cm3": 7.905, "youngs_modulus_gpa": 70.915, "mean_coordination": 12.58, "mean_bond_length_angstrom": 3.005, "formation_energy_ev_per_atom": 0.071, "bulk_modulus_gpa": 138.435, "shear_modulus_gpa": 25.065, "failures": [], "structure_from_the_learned_potential": {"cubic_cell_side_angstrom": 12.351, "positions_angstrom": {"Mo": [[2.867, 6.388, 0.914], [10.826, 2.013, 7.79], [11.879, 6.302, 1.428], [1.19, 4.239, 1.356], [9.174, 11.496, 11.461], [2.707, 10.271, 0.007], [10.506, 12.345, 1.306], [6.304, 12.313, 6.324], [0.459, 2.612, 5.916], [4.736, 1.18, 4.683], [5.047, 10.928, 0.835], [1.096, 8.29, 0.661], [8.42, 1.035, 7.079], [5.881, 5.577, 0.052], [8.317, 1.554, 0.563], [6.655, 12.334, 11.451], [11.552, 7.664, 11.26], [0.404, 10.769, 1.692], [11.201, 4.717, 11.879], [11.017, 6.551, 5.191], [8.82, 3.875, 11.464], [11.043, 3.53, 9.692], [4.26, 4.333, 1.665], [0.993, 2.869, 11.541], [1.211, 8.657, 5.785], [5.591, 11.538, 3.537], [3.589, 7.99, 5.19], [8.114, 11.123, 4.781], [1.99, 11.072, 9.965], [5.97, 9.164, 3.285], [8.412, 10.439, 7.149], [12.191, 4.449, 4.0], [10.324, 10.966, 3.319], [8.636, 1.568, 9.974], [9.847, 6.095, 2.999], [5.277, 3.668, 3.867], [7.48, 11.324, 9.247], [1.06, 0.42, 0.233], [10.049, 6.06, 9.771]], "Ni": [[2.621, 2.233, 1.207], [7.506, 7.218, 2.158], [5.509, 10.326, 7.706], [2.125, 0.827, 5.164], [2.637, 6.289, 8.609], [7.041, 8.8, 8.802], [5.022, 7.453, 8.328], [0.103, 9.725, 8.725], [3.456, 2.388, 9.403], [1.615, 8.558, 10.379], [6.735, 5.971, 7.325]], "Zr": [[0.957, 11.612, 7.125], [1.45, 5.698, 6.136], [1.09, 5.855, 10.939], [6.594, 3.135, 6.083], [0.77, 11.081, 4.316], [10.658, 0.327, 5.557], [0.089, 1.544, 2.968], [10.489, 11.804, 8.749], [3.421, 3.972, 11.443], [7.778, 5.773, 4.861], [9.683, 9.021, 9.685], [1.411, 3.94, 8.535], [8.895, 6.442, 0.233], [7.406, 4.154, 2.022], [2.865, 8.899, 7.941], [2.563, 3.216, 3.883], [4.84, 4.618, 8.795], [7.757, 11.171, 1.77], [3.894, 7.15, 10.696], [3.775, 10.792, 5.446], [3.46, 2.562, 6.728], [11.036, 4.758, 7.132], [3.042, 9.237, 2.728], [9.859, 3.35, 4.932], [10.348, 3.44, 1.824], [3.695, 12.142, 8.239], [10.95, 9.555, 6.305], [2.074, 6.275, 3.388], [12.258, 7.304, 8.282], [8.993, 7.236, 7.324], [10.937, 1.465, 11.553], [6.264, 8.578, 6.064], [12.03, 10.611, 11.31], [4.832, 10.108, 10.267], [3.735, 0.654, 11.447], [7.434, 9.3, 11.627], [5.541, 1.522, 1.634], [5.216, 6.537, 3.164], [4.487, 5.648, 6.081], [5.244, 8.208, 0.726], [6.051, 1.534, 8.768], [10.238, 9.113, 1.037], [8.255, 3.976, 8.456], [2.943, 0.034, 2.439], [8.85, 8.545, 4.062], [7.084, 6.511, 10.005], [12.072, 8.38, 3.425], [0.979, 1.172, 9.439], [8.062, 1.345, 3.663], [6.33, 3.104, 11.287]]}}, "structure_relaxed_by_dft": {"cubic_cell_side_angstrom": 12.341, "positions_angstrom": {"Mo": [[2.752, 6.325, 0.788], [10.96, 2.014, 7.76], [11.868, 6.367, 1.38], [1.213, 4.332, 1.375], [9.074, 11.328, 11.501], [2.587, 10.605, 0.168], [10.412, 0.002, 1.271], [6.264, 12.036, 6.415], [0.471, 2.569, 5.987], [4.666, 1.162, 4.925], [4.952, 11.024, 0.944], [1.077, 8.432, 0.793], [8.373, 0.902, 7.075], [5.87, 5.721, 12.329], [8.25, 1.519, 0.558], [6.61, 12.312, 11.53], [11.706, 7.743, 11.24], [0.313, 10.926, 1.783], [11.294, 4.797, 11.835], [11.066, 6.578, 5.114], [8.774, 3.865, 11.253], [10.979, 3.565, 9.677], [4.293, 4.421, 1.626], [0.9, 2.965, 11.591], [1.364, 8.592, 5.613], [5.668, 11.727, 3.58], [3.79, 8.006, 5.352], [8.146, 11.019, 4.823], [1.982, 11.097, 10.007], [5.817, 9.316, 3.346], [8.443, 10.239, 7.183], [12.242, 4.556, 3.825], [10.299, 10.997, 3.388], [8.515, 1.447, 9.983], [9.803, 6.079, 2.888], [5.389, 3.699, 3.836], [7.442, 11.117, 9.256], [0.957, 0.585, 0.267], [10.142, 6.052, 9.694]], "Ni": [[2.638, 2.331, 1.247], [7.444, 7.598, 1.783], [5.187, 9.988, 7.699], [2.09, 0.825, 5.319], [2.847, 6.079, 8.404], [6.863, 8.7, 8.914], [5.045, 7.301, 7.983], [0.092, 9.606, 8.986], [3.556, 2.402, 9.404], [2.027, 8.682, 10.751], [6.81, 5.795, 7.184]], "Zr": [[0.867, 11.479, 7.289], [1.536, 5.717, 6.141], [1.16, 6.025, 10.755], [6.604, 2.893, 6.091], [0.775, 11.155, 4.451], [10.644, 0.256, 5.683], [12.265, 1.583, 3.088], [10.359, 11.694, 8.76], [3.388, 4.055, 11.335], [7.859, 5.521, 4.858], [9.567, 8.854, 9.864], [1.37, 3.912, 8.549], [8.982, 6.402, 0.153], [7.391, 4.229, 1.906], [2.759, 8.824, 8.027], [2.577, 3.274, 3.922], [5.058, 4.541, 8.711], [7.759, 11.086, 1.83], [4.243, 7.171, 10.401], [3.764, 10.708, 5.482], [3.427, 2.681, 6.813], [11.16, 4.739, 7.034], [2.859, 9.368, 2.854], [10.018, 3.277, 4.856], [10.293, 3.455, 1.675], [3.663, 12.195, 8.158], [10.905, 9.503, 6.184], [2.13, 6.384, 3.354], [12.188, 7.326, 8.159], [9.094, 7.113, 7.271], [10.81, 1.429, 11.413], [6.467, 8.446, 6.094], [11.98, 10.681, 11.334], [4.761, 10.269, 10.326], [3.711, 0.799, 11.506], [7.186, 9.055, 11.81], [5.521, 1.589, 1.718], [5.395, 6.68, 3.131], [4.545, 5.507, 5.864], [4.636, 8.319, 0.723], [6.085, 1.41, 8.854], [10.18, 9.113, 1.011], [8.35, 3.865, 8.225], [2.877, 0.185, 2.575], [8.78, 8.446, 3.907], [7.294, 6.372, 9.886], [12.045, 8.426, 3.391], [0.958, 1.226, 9.485], [8.177, 1.361, 3.581], [6.25, 3.107, 11.362]]}}, "run_times": ["tight r²SCAN relaxation in our DFT code, 6 runs (100 atoms): 52 to 245 s each on 16 vCPUs (AMD EPYC, Intel Xeon).", "r²SCAN relaxations in our DFT code at a strain of each sign, 23 runs (100 atoms): 96 to 357 s each on 16 vCPUs (AMD EPYC, Intel Xeon)."]}